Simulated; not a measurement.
{"formula": "Na2HfSe3", "space_group": "C2/m", "property": "spin–orbit splittings at the band edges", "method": {"name": "r²SCAN with spin–orbit coupling", "program": "dft", "known_error": "In our tests on 11 semiconductors with no atom heavier than tellurium, r²SCAN's split-off energies were typically 5% under the measured ones (in Carrier and Wei, arXiv:cond-mat/0403409), while its gaps are usually too narrow, and its spin splittings have had only one test against measurement (Sakano et al., arXiv:1205.3005)."}, "notes": ["The bands, and so the gap, were made self-consistent with spin–orbit coupling, with no atom moved.", "The crystal has an inversion, which with time reversal keeps every level twofold, so no band's spins are split.", "Coordinates of k are in the reciprocal axes of the conventional cell.", "The remaining notes are on the crystal's structure and ground state.", "The gap in r²SCAN is typically 20 to 30% too narrow, by our tests.", "With spin–orbit coupling a gap in r²SCAN is usually too narrow, so it needn't be nearer the real one than the gap without."], "structure": {"cell": {"a": 6.916, "b": 11.997, "c": 7.242, "beta": 108.82}, "sites": [["Na", "2a", 0, 0, 0], ["Na", "2d", 0, 0.5, 0.5], ["Na", "4g", 0, 0.343, 0], ["Hf", "4h", 0, 0.1686, 0.5], ["Se", "4i", 0.2134, 0, 0.7215], ["Se", "8j", 0.2437, 0.1809, 0.2765]], "relaxed_in": "r²SCAN", "starting_structure": "a calculated one, made by putting other elements into a structure from the Materials Project or the Crystallography Open Database and relaxing it with the learned potential PET-OMat"}, "values": {"r²SCAN_gap_without_the_coupling_eV": 1.99, "r²SCAN_gap_with_the_coupling_eV": 1.85, "valence_top_at": "Γ", "conduction_bottom_at": "zone-boundary point k = (0, 1, 0)", "valence_split_off_energy_eV": 0.47, "valence_spin_splitting_meV": 0, "valence_spin_splitting_coefficient_α_eV_Å": 0, "conduction_spin_splitting_meV": 0, "conduction_spin_splitting_coefficient_α_eV_Å": 0}, "ground_state": {"method": "r²SCAN", "program": "dft", "energy_above_hull_meV_per_atom": 0, "magnetic_order": "none"}, "notes_on_the_results": {"notes": ["Without the coupling, the valence edge at Γ has three levels within 252 meV. With it, the second pair of levels there lies 143 meV lower than the first, and the third 582 meV lower. That fits one threefold level which the crystal field has split, with a split-off energy of 469 meV, though the levels' orbitals weren't examined.", "Without the coupling, the conduction edge isn't a threefold level that lies clear of the other bands, so it gets no split-off energy."]}, "run_times": {"this_property": ["r²SCAN+SOC single point with band energies (12 atoms, 36 k-points, with a search for the band edges over many further k-points): 22 s on 16 vCPUs (AMD EPYC)."]}}